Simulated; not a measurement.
{"step": "Mo(CH2CHCHCH2)2(CH2CHCCH2)* → Mo(CH2CHCHCH2)2* + CH2CHCCH2*", "face": "Mo(110)", "about": "Part of a network of reactions for the thermal atomic layer deposition of Mo on itself. The slab was cut from the crystal at rev-vdW-DF2's lattice (a = 3.149 Å), and is 6.7 Å thick, with its lowest 50% of atoms held. In rev-vdW-DF2's tests of this slab with Cl, CO and an adatom, a finer k-mesh than the energies' moved an energy of adsorption by up to 0.03 eV (1.5%), a wider cell (where the site was the same) by 0.02 eV (0.8%), and more held layers by 0.02 eV (0.9%), where the percentages are of those energies' mean size. ", "method": "Plane-wave PAW DFT in our DFT code. rev-vdW-DF2 made the structures and vibrations, from starts that learned potentials proposed, and r²SCAN+rVV10, optB88-vdW and RPBE are single points on those structures. optB88-vdW is close kin to rev-vdW-DF2, so their agreement shows little, and RPBE has no dispersion, so it binds large fragments too weakly. A star marks what is adsorbed. Each fragment is alone in its cell on a clean face, where a film that grows is crowded and rough. Energies are electronic, with no zero-point energy unless they say so. The slab is Mo100, with its lowest 50 atoms held, in a cell of 1.75 nm² by 22.5 Å, with a dipole correction. Its k-mesh is 2×2 shifted for structures and 3×3 for energies, which are extrapolated from a Gaussian smearing of 0.2 eV. Each energy had a search for lower electronic states. rev-vdW-DF2's also tested for a magnet, and the other methods have spin only where it found one. Wavenumbers are with the slab held still, so by the reduced mass the stretch of a bond to one of its atoms is too low, by up to about half where that atom is much the lighter. Reactants and products are each at their lowest found, and apart, from runs that aren't among those timed here. Atoms count as bonded within 1.22 times the sum of their covalent radii plus 0.1 Å, and hollows of different stacking aren't told apart.", "search": "The learned potential PET-MAD began 32 scans, and refined the lowest, which it also tried at 24 other places. Another learned potential climbed from 32 copies of the lowest tops. A second search began from a low pose of Mo(CH2CHCHCH2)2(CH2CHCCH2)* that DFT had relaxed. DFT tried 3 of the lowest paths, and a lower one may exist. Moves between sites and conformers are taken to be faster than the step. One calculator jumped between all these structures, which is the likely cause of any warning on its trajectory's energy.", "known_errors": ["Against 15 barriers of small molecules on Ru, Rh, Ir and NiAl, derived from measurements (three are those of functionals that match molecular beams, one of them RPBE), the mean absolute error was 0.41 eV (46% of the mean size) in rev-vdW-DF2, 0.50 (55%) in r²SCAN+rVV10, 0.35 (39%) in optB88-vdW and 0.16 (18%) in RPBE. On average rev-vdW-DF2 put the 7 from the gas 0.56 eV (77%) too low, the 5 splittings on the surface 0.29 eV (31%) too low and the 3 recombinations 0.28 eV (22%) too high. In rev-vdW-DF2, 29 differences between them of over 0.2 eV (0.87 on average) were 58% off, and 86% had the right sign. So rev-vdW-DF2 missed our pass mark (0.2 eV and 25%, with differences under 50% off and 85% right in sign). RPBE met it. Trends between faces are barely tested. No measured case had a halogen, a precursor or a large ligand, or was on Mo or a silicide.", "In all 26 whole reactions that were checked against tabulated enthalpies (of metal halides, carbonyls and RuO₄), all four methods put the way from the gaseous precursor to the film too far uphill, by a mean 1.6 to 1.9 eV a molecule (47% to 57% of the mean size). Their spread doesn't show this error, and how it's shared among the steps is unknown.", "A random 162 steps were searched again on PET-MAD alone, about three times as hard and from another seed. In rev-vdW-DF2 its top was over 0.1 eV lower (about 14% of a typical barrier) in 24, and that much higher in 11. Only 10 of the lower ones were converged saddles that lead to the products, and those were at most 0.5 eV lower.", "As a test of the program alone, VASP made r²SCAN+rVV10 single points on the same structures for 1099 steps of smaller fragments without spin. Its barriers differed from our DFT code's by a mean 0.004 eV (0.6% of their mean size), and by at most 0.03."], "outcome": "The top is a saddle that was converged on DFT's forces, with a negative curvature along its mode. DFT relaxations from its two sides gave the structures before and after it. Those could stop at 0.05 eV/Å, so either may be a shelf and no true minimum.", "top_above_the_reactants_eV": {"rev-vdW-DF2": 0.3, "r²SCAN+rVV10": 0.3, "optB88-vdW": 0.33, "RPBE": 0.31, "range": "0.03 eV, 10% of their mean size (0.03 eV without RPBE)"}, "reaction_energy_eV": {"rev-vdW-DF2": -0.36, "r²SCAN+rVV10": -0.39, "optB88-vdW": -0.43, "RPBE": -0.52, "range": "0.16 eV, 38% of their mean size (0.07 eV without RPBE)", "signs": "agree"}, "rates": {"about": "By transition-state theory, at kT/h over the highest in free energy of the top and the two sides, with no tunnelling, diffusion or count of equivalent paths. Where two fragments meet, a constant is per site, and is to be multiplied by both coverages. The adsorbate's atoms vibrate harmonically on a rigid slab, with imaginary modes and those under 50 cm⁻¹ raised to that, which understates the entropy of what is loosely bound.", "°C": [200, 300, 400], "forward": {"rev-vdW-DF2_zero_point_change_to_the_top_eV": -0.07, "rev-vdW-DF2_prefactor_over_the_top_at_300_°C_per_s": "7.4e+12", "log10_rate_constant_per_s": {"rev-vdW-DF2": [10.4, 10.9, 11.2], "r²SCAN+rVV10": [10.4, 10.9, 11.2], "optB88-vdW": [10.1, 10.6, 11.0], "RPBE": [10.3, 10.8, 11.1], "range": [0.3, 0.3, 0.2], "range_without_RPBE": [0.3, 0.3, 0.2]}}, "backward": {"rev-vdW-DF2_zero_point_change_to_the_top_eV": -0.08, "rev-vdW-DF2_prefactor_over_the_top_at_300_°C_per_s": "2.7e+12", "log10_rate_constant_per_s": {"rev-vdW-DF2": [6.2, 7.3, 8.1], "r²SCAN+rVV10": [5.9, 7.1, 7.9], "optB88-vdW": [5.1, 6.4, 7.3], "RPBE": [4.4, 5.8, 6.8], "range": [1.8, 1.5, 1.3], "range_without_RPBE": [1.1, 0.9, 0.8]}}}, "in_rev-vdW-DF2": {"apart": {"Mo(CH2CHCHCH2)2(CH2CHCCH2)*": "Mo to 4 Mo; C to 3 Mo (×5); H to 1 Mo (×5); C to 1 Mo (×5); C to 2 Mo", "Mo(CH2CHCHCH2)2*": "Mo to 4 Mo; C to 1 Mo (×4); C to 3 Mo (×2); C to 2 Mo (×2); H to 1 Mo (×2)", "CH2CHCCH2*": "C to 2 Mo; C to 3 Mo (×2); C to 1 Mo; H to 1 Mo"}, "along_the_path": {"before": {"eV_against_the_top_on_the_structures_mesh": -0.32, "parting_Mo1–C22_Å": 2.5, "bonded": "Mo to 4 Mo; C to 3 Mo (×5); H to 1 Mo (×5); C to 1 Mo (×5); C to 2 Mo"}, "top": {"eV_against_the_top_on_the_structures_mesh": 0.0, "parting_Mo1–C22_Å": 3.28, "bonded": "Mo to 4 Mo; C to 3 Mo (×5); H to 1 Mo (×5); C to 1 Mo (×4); C to 2 Mo (×2)"}, "after": {"eV_against_the_top_on_the_structures_mesh": -0.1, "parting_Mo1–C22_Å": 3.46, "bonded": "Mo to 4 Mo; C to 3 Mo (×5); H to 1 Mo (×6); C to 1 Mo (×4); C to 2 Mo (×2)"}}, "at_the_top": {"bonds_to_the_slab_Å": {"Mo1–Mo(s)": [2.32, 2.69, 2.9, 2.94], "C2–Mo(s)": [2.36, 2.39, 2.44], "H3–Mo(s)": [2.11], "C5–Mo(s)": [2.17], "C7–Mo(s)": [2.35, 2.52, 2.61], "H8–Mo(s)": [2.08], "C9–Mo(s)": [2.32], "C12–Mo(s)": [2.22, 2.43, 2.5], "H14–Mo(s)": [2.15], "C15–Mo(s)": [2.42], "C19–Mo(s)": [2.52, 2.59], "H21–Mo(s)": [1.94], "C22–Mo(s)": [2.3, 2.48, 2.66], "C25–Mo(s)": [2.09, 2.35], "C26–Mo(s)": [2.25], "C28–Mo(s)": [2.41, 2.42, 2.45], "H29–Mo(s)": [2.05]}, "own_bonds_Å": {"C2–H3": 1.15, "C2–C5": 1.47, "C5–C7": 1.46, "C7–H8": 1.15, "Mo1–C9": 2.32, "C7–C9": 1.5, "Mo1–H11": 2.04, "C9–H11": 1.15, "Mo1–C15": 2.36, "C12–C15": 1.52, "Mo1–C17": 2.14, "C15–C17": 1.46, "Mo1–C19": 2.42, "C17–C19": 1.47, "C19–H21": 1.17, "C22–H24": 1.15, "C22–C25": 1.47, "C25–C26": 1.41, "C26–C28": 1.48, "C28–H29": 1.15}, "bader_charge_e": -3.3, "bader_charges_e": {"Mo1": 0.62, "C2": -0.42, "C5": -0.17, "C7": -0.29, "C9": -0.37, "C12": -0.44, "C15": -0.25, "C17": -0.21, "C19": -0.33, "C22": -0.42, "C25": -0.45, "C26": -0.14, "C28": -0.41}, "work_function_eV": {"clean": 4.84, "with_it": 3.9}, "d_band_centre_of_the_bonded_atoms_when_clean_eV": -0.2, "largest_move_of_a_slab_atom_Å": 0.18, "wavenumbers_cm-1": "399i 116 132 149 166 176 191 216 228 231 249 253 258 284 310 316 318 330 338 348 367 374 433 442 459 484 490 511 521 535 544 615 627 645 660 688 699 701 762 797 845 864 880 919 959 974 982 1001 1016 1028 1045 1069 1072 1077 1077 1096 1109 1122 1140 1152 1196 1219 1224 1243 1266 1272 1288 1298 1304 1336 1359 1386 1406 2122 2321 2367 2426 2436 2439 2556 2622 2749 2873 2880 2958 2973 3006 3011 3028 3053", "structure_Å": "Mo1 0.00 0.00 1.93; C2 5.85 -0.70 1.78; H3 5.94 0.41 2.05; H4 6.73 -1.23 2.23; C5 4.58 -1.29 2.23; H6 4.58 -2.14 2.93; C7 3.34 -0.59 1.92; H8 3.43 0.54 2.03; C9 2.01 -1.07 2.39; H10 2.06 -2.03 2.93; H11 1.61 -0.31 3.15; C12 -3.09 1.89 1.78; H13 -4.11 1.54 2.12; H14 -3.04 2.98 2.10; C15 -2.04 1.05 2.49; H16 -2.52 0.27 3.10; C17 -0.82 1.60 3.10; H18 -0.66 1.58 4.18; C19 0.07 2.40 2.24; H20 0.96 2.76 2.78; H21 -0.55 3.34 1.92; C22 -2.26 -2.37 1.86; H23 -3.19 -2.23 2.45; H24 -1.48 -1.69 2.37; C25 -1.78 -3.75 1.70; C26 -0.70 -4.44 2.27; H27 -0.07 -4.02 3.07; C28 -0.53 -5.84 1.83; H29 -1.51 -6.41 2.02; H30 0.27 -6.39 2.39; Mo(s) -1.06 -1.61 0.05; Mo(s) -2.01 0.96 0.08; Mo(s) 1.71 -1.58 0.14; Mo(s) 0.77 1.16 0.08; Mo(s) 4.45 -1.57 0.09; Mo(s) 7.19 -1.61 0.02; Mo(s) 6.22 0.98 0.04; Mo(s) 3.45 1.06 0.02; Mo(s) -4.67 1.03 0.03; Mo(s) -2.93 3.57 0.03; Mo(s) -0.15 3.60 0.04; Mo(s) -2.94 -4.16 0.01; Mo(s) -3.77 -1.60 0.06; Mo(s) -0.12 -4.21 0.11; Mo(s) -1.94 -6.70 0.03; Mo(s) 0.82 -6.74 0.04"}}, "notes": ["Whatever has over nine atoms other than H is in a wider cell than the rest. Each energy is taken against its own cell's clean slab."], "doubts": ["Some of these results are doubtful; see the notes after them."], "notes_on_the_results": {"doubts": ["The top had the program's warning on its electronic state: density in vacuum."]}, "run_times": ["a search for a fragment's poses with the learned potential PET-MAD (130 atoms): 1,923 s on 16 vCPUs (AMD EPYC).", "a search for a step's saddles with the learned potential PET-MAD, 2 runs (130 atoms): 3,017 to 3,668 s each on 16 vCPUs (AMD EPYC, AMD EPYC 9755).", "rev-vdW-DF2 search for a saddle and its ends in our DFT code, with the learned potential PET-MAD choosing the steps, 3 runs (130 atoms): 3,527 to 10,907 s each on 16 vCPUs (AMD EPYC, AMD EPYC 9755, Intel Xeon).", "rev-vdW-DF2 relaxation of a slab in our DFT code (100 atoms): 112 s on 16 vCPUs (AMD EPYC).", "rev-vdW-DF2 single point on a slab in our DFT code, with a search for lower electronic states, 3 runs (100 to 130 atoms): 68 to 1,293 s each on 16 vCPUs (AMD EPYC, AMD EPYC 9755).", "r²SCAN+rVV10 single point on a slab in our DFT code, with a search for lower electronic states, 2 runs (100 to 130 atoms): 429 to 467 s each on 16 vCPUs (AMD EPYC, Intel Xeon 6975P-C).", "optB88-vdW single point on a slab in our DFT code, with a search for lower electronic states, 2 runs (100 to 130 atoms): 147 to 355 s each on 16 vCPUs (AMD EPYC, AMD EPYC 9755).", "RPBE single point on a slab in our DFT code, with a search for lower electronic states, 2 runs (100 to 130 atoms): 85 to 225 s each on 16 vCPUs (AMD EPYC, AMD EPYC 9755).", "searches for saddles and their ends with a learned potential, and not DFT (130 atoms): 33 s on one shared H100.", "rev-vdW-DF2 relaxation of a held top in our DFT code, with the learned potential PET-MAD choosing the steps, 2 runs (130 atoms): 172 to 450 s each on 16 vCPUs (AMD EPYC).", "rev-vdW-DF2 force constants of an adsorbate by finite differences in our DFT code, 5 runs (130 atoms): 1,931 to 3,578 s each on 16 vCPUs (AMD EPYC 9755, Intel Xeon 6975P-C, Intel Xeon Platinum 8375C)."]}